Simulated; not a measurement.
{"material": "amorphous SiO₂/largely crystalline HfO₂ with an oxide layer of 75% La and 25% Hg", "family": "dipole layers between amorphous silica and largely crystalline hafnia", "design": {"dopant": "La", "codopant": "Hg", "share": 25}, "added_cations_1e14_per_cm2": {"Hg": 1.81, "La": 5.44}, "method": "Learned potentials made this structure. NEP89 quenched the two films, and PET-MAD relaxed them, and then, with every mass set to 25 u, melted the middle of the stack at 5000 K, held it at 3200 K for 4.5 ps, cooled it to 1400 K in 9 ps and then to 100 K, and relaxed it. r²SCAN at 500 eV (PAW, Γ point, dipole correction) then relaxed it for up to 12 steps, towards 0.12 eV/Å. Atoms tagged 0 stayed where the potentials put them, and those tagged 2 moved as one body. The undoped stacks' and crystalline oxides' values were calculated beforehand in the DFT code, with the same PAW files. A threshold shift is the vacuum step of a blank, which is the same stack with a layer of HfO₂, less this stack's.", "check_against_measurements": "This method missed its check: for six elements, differences between mean shifts were 0.32 V off, where 0.25 was allowed and predicting no change gives 0.44. That supports a large change's direction, and not its size. The other quantities are unchecked. No measured shift was compared for Hg.", "limits": "There is no silicon channel, gate metal or fixed charge, and the layer was put at the interface by hand. The potentials have no explicit long-range electrostatics. PET-MAD's energies favour large dipoles more than r²SCAN's do, so it probably exaggerates differences between layers. The slab's free faces can set its gap. The melt's height is fixed by an assumed volume for each oxide, which the added thickness mostly repeats.", "note": "This is one small glass. Its step scatters from glass to glass by 0.6 to 1.2 V, depending on the layer, so only the mean of many is a prediction. A state's shares are as the DFT code divides it among the atoms, and another division would give other shares.", "zero_of_the_shifts": "The blank only adds HfO₂ to HfO₂, which should shift nothing, yet its vacuum step lies 0.26 ± 0.05 V from that of the stack with no layer, for an unknown cause. So the zero of these shifts is unsure by about that much, and those from the blank were mostly more negative than the measured ones.", "threshold_shift_of_all_cells_V": {"mean": -0.756, "standard_error": 0.068, "cells": 102, "mean_from_the_stack_with_no_layer": -0.483}, "r2SCAN": {"vacuum_step_hafnia_less_silica_eV": -0.925, "slab_gap_eV": 0.363, "highest_filled_state_shares": {"O": 0.95, "Si": 0.0, "Hf": 0.04, "La": 0.0, "Hg": 0.0}, "lowest_empty_state_shares": {"O": 0.73, "Si": 0.01, "Hf": 0.01, "La": 0.01, "Hg": 0.24}, "threshold_shift_V": -0.365, "largest_force_left_eV_per_angstrom": 1.448, "dopants": {"Hg": {"effective_coordination_number": 6.16, "oxygen_bond_angstrom": 2.761, "share_of_its_oxygens_on_Si": 0.79, "share_of_its_oxygens_on_Hf": 0.29}, "La": {"effective_coordination_number": 5.23, "oxygen_bond_angstrom": 2.424, "share_of_its_oxygens_on_Si": 0.39, "share_of_its_oxygens_on_Hf": 0.77}}, "Si_O_Si_bridges": 40, "oxygens_on_one_Si": 16, "O_O_bonds": 0}, "structure_from_the_learned_potentials": {"cell_angstrom": [10.5, 10.5, 29.0], "elements": "O O O Si O Si Si Si Si O O O Si O O Si O O Si O Si O O Si O Si O Si O Si O O O O O Si O O Si O Si O O O O O O Si O O O O O O O Si O Si Si Si Si O Si O O O O O Si O O O O Hf O Hf Hf O O O O O O O O O Hf Hf O O O Hf O Hf O O O O Hf O Hf O O O Hf O Hf Hf O O O O Hf Hf Hf O Hf Hf O Hf O O O Hf Hf Hf O O O Hf O Hf O O O O O O O O Hf O O O La O La O O O La O O O La O Hg Hg La O La O O", "tags": "1010011110010111110000110000100011111101010100100001000111101011010101002212212212222111212111222221221121112122122111121111221212211121211112221111111111111111111", "positions_angstrom": [[2.487, 5.095, 10.379], [8.64, 5.703, 7.406], [2.04, 9.724, 8.926], [5.654, 4.928, 6.596], [6.681, 10.021, 8.705], [5.332, 0.305, 8.404], [3.388, 0.136, 15.868], [6.676, 7.568, 14.185], [1.514, 4.754, 9.17], [6.353, 4.644, 8.042], [8.553, 8.902, 7.287], [1.664, 2.408, 12.228], [1.719, 0.686, 8.387], [1.305, 6.994, 13.411], [9.165, 7.853, 12.046], [9.291, 0.412, 10.874], [6.969, 2.243, 15.599], [9.287, 1.75, 9.922], [2.967, 1.622, 5.817], [2.766, 3.223, 5.506], [8.082, 9.222, 8.785], [2.188, 3.916, 7.875], [7.622, 7.928, 9.853], [1.634, 1.155, 11.236], [8.873, 7.211, 5.258], [7.969, 4.474, 8.252], [9.904, 9.843, 5.246], [2.728, 4.519, 6.46], [5.137, 3.966, 16.208], [0.227, 0.651, 5.787], [0.451, 7.987, 6.628], [4.494, 1.259, 5.324], [8.907, 3.247, 11.901], [9.273, 9.84, 9.653], [8.263, 4.251, 9.758], [3.347, 8.817, 8.636], [1.585, 1.617, 9.679], [8.192, 0.374, 12.012], [8.563, 2.838, 5.864], [4.807, 0.702, 15.29], [8.208, 5.837, 5.835], [4.654, 0.724, 9.812], [2.876, 1.287, 7.412], [0.345, 2.214, 16.53], [8.455, 3.114, 7.478], [5.592, 3.574, 5.73], [5.229, 10.204, 12.209], [9.53, 8.482, 6.074], [0.432, 0.506, 7.403], [6.58, 5.996, 5.787], [1.726, 0.815, 5.125], [4.05, 8.7, 10.119], [4.114, 5.325, 6.721], [0.811, 6.047, 8.414], [7.326, 1.817, 5.449], [7.75, 7.401, 11.418], [8.864, 0.513, 15.527], [8.68, 9.39, 15.712], [4.237, 10.119, 10.989], [1.43, 6.865, 7.162], [9.392, 3.27, 10.359], [1.761, 5.754, 6.011], [8.322, 4.628, 12.595], [0.28, 3.968, 9.951], [8.563, 4.352, 5.179], [2.79, 0.095, 11.538], [5.712, 1.647, 7.563], [4.407, 9.643, 7.699], [5.797, 2.002, 5.992], [0.242, 0.372, 11.647], [2.737, 7.598, 7.792], [9.898, 2.016, 5.483], [8.419, 3.317, 22.061], [9.893, 10.316, 23.446], [2.112, 1.817, 20.062], [9.894, 3.316, 23.446], [2.055, 8.566, 22.343], [7.281, 8.949, 20.097], [0.688, 5.064, 23.814], [3.168, 6.816, 22.058], [9.804, 5.163, 13.025], [5.889, 6.818, 21.864], [8.747, 1.567, 23.874], [3.496, 5.066, 23.872], [8.417, 6.819, 22.062], [4.864, 4.641, 19.419], [6.458, 3.393, 19.713], [2.914, 8.672, 18.563], [0.688, 8.567, 23.817], [5.275, 7.008, 14.803], [5.888, 10.316, 21.865], [6.06, 10.495, 19.619], [7.348, 5.079, 20.251], [0.774, 6.464, 19.51], [0.642, 3.315, 21.858], [5.937, 1.566, 23.821], [3.171, 3.316, 22.058], [8.748, 8.568, 23.875], [4.642, 3.315, 23.448], [7.226, 1.56, 20.294], [7.306, 1.567, 22.35], [3.495, 1.567, 23.871], [7.879, 6.522, 14.55], [8.719, 8.907, 17.234], [7.307, 5.067, 22.348], [3.502, 9.16, 16.551], [7.208, 4.344, 15.698], [0.889, 4.445, 16.398], [0.639, 10.315, 21.859], [1.23, 3.631, 14.549], [0.64, 6.817, 21.859], [8.749, 5.069, 23.874], [9.847, 7.045, 13.735], [7.304, 8.568, 22.351], [2.058, 5.064, 22.343], [3.243, 1.241, 17.075], [4.57, 5.924, 16.384], [5.382, 1.95, 16.948], [2.105, 5.07, 20.263], [4.639, 10.316, 23.449], [1.811, 8.299, 20.22], [6.574, 0.499, 17.738], [1.555, 7.304, 17.861], [8.726, 1.982, 17.004], [2.056, 1.567, 22.342], [9.893, 6.817, 23.446], [0.044, 5.071, 18.213], [5.937, 5.066, 23.818], [9.763, 1.263, 18.603], [4.64, 6.815, 23.448], [5.892, 3.315, 21.864], [1.342, 1.514, 18.185], [9.936, 8.786, 14.862], [2.223, 3.513, 17.902], [3.495, 8.566, 23.87], [4.856, 2.084, 19.07], [0.688, 1.567, 23.814], [1.404, 10.049, 18.207], [6.7, 5.906, 17.041], [7.186, 3.149, 17.865], [3.199, 3.52, 19.604], [3.167, 10.316, 22.059], [8.416, 10.317, 22.062], [5.936, 8.566, 23.823], [1.759, 4.812, 12.61], [7.271, 4.088, 13.683], [6.085, 6.862, 19.395], [10.487, 6.173, 15.652], [6.62, 7.855, 12.564], [7.246, 9.025, 14.86], [9.738, 9.605, 19.623], [9.075, 3.827, 16.146], [9.528, 7.386, 19.489], [4.216, 7.004, 17.992], [6.627, 0.747, 13.603], [2.67, 5.618, 15.876], [8.934, 6.558, 17.379], [4.894, 3.527, 11.337], [1.704, 7.89, 15.558], [7.659, 5.758, 11.612], [0.496, 1.527, 14.204], [4.584, 9.197, 19.505], [2.116, 0.031, 14.885]]}, "structure_after_r2SCAN": {"cell_angstrom": [10.5, 10.5, 29.0], "elements": "O O O Si O Si Si Si Si O O O Si O O Si O O Si O Si O O Si O Si O Si O Si O O O O O Si O O Si O Si O O O O O O Si O O O O O O O Si O Si Si Si Si O Si O O O O O Si O O O O Hf O Hf Hf O O O O O O O O O Hf Hf O O O Hf O Hf O O O O Hf O Hf O O O Hf O Hf Hf O O O O Hf Hf Hf O Hf Hf O Hf O O O Hf Hf Hf O O O Hf O Hf O O O O O O O O Hf O O O La O La O O O La O O O La O Hg Hg La O La O O", "tags": "1010011110010111110000110000100011111101010100100001000111101011010101002212212212222111212111222221221121112122122111121111221212211121211112221111111111111111111", "positions_angstrom": [[2.706, 5.199, 10.2], [8.64, 5.703, 7.406], [2.037, 9.73, 8.949], [5.654, 4.928, 6.596], [6.681, 10.021, 8.705], [5.336, 0.306, 8.399], [3.817, 0.759, 15.783], [7.029, 8.005, 14.188], [1.592, 4.801, 9.134], [6.353, 4.644, 8.042], [8.553, 8.902, 7.287], [1.802, 2.556, 12.142], [1.719, 0.686, 8.387], [1.632, 7.284, 13.301], [9.379, 8.116, 11.924], [9.37, 0.516, 10.817], [7.509, 2.743, 15.571], [9.394, 1.913, 9.968], [2.967, 1.622, 5.817], [2.766, 3.223, 5.506], [8.082, 9.222, 8.785], [2.188, 3.916, 7.875], [7.7, 7.975, 9.833], [1.696, 1.243, 11.218], [8.873, 7.211, 5.258], [7.969, 4.474, 8.252], [9.904, 9.843, 5.246], [2.728, 4.519, 6.46], [5.605, 4.446, 16.199], [0.227, 0.651, 5.787], [0.451, 7.987, 6.628], [4.494, 1.259, 5.324], [9.061, 3.48, 11.992], [9.27, 9.966, 9.591], [8.346, 4.318, 9.755], [3.343, 8.816, 8.663], [1.615, 1.66, 9.655], [8.224, 0.484, 11.908], [8.563, 2.838, 5.864], [5.249, 1.295, 15.222], [8.208, 5.837, 5.835], [4.676, 0.757, 9.81], [2.876, 1.287, 7.412], [0.845, 2.722, 16.473], [8.455, 3.114, 7.478], [5.592, 3.574, 5.73], [5.273, 10.34, 12.235], [9.53, 8.482, 6.074], [0.432, 0.506, 7.403], [6.58, 5.996, 5.787], [1.726, 0.815, 5.125], [4.056, 8.745, 10.161], [4.114, 5.325, 6.721], [0.811, 6.047, 8.414], [7.326, 1.817, 5.449], [7.939, 7.589, 11.401], [9.37, 0.895, 15.604], [9.072, 9.803, 15.499], [4.276, 10.183, 11.008], [1.43, 6.865, 7.162], [9.498, 3.422, 10.425], [1.761, 5.754, 6.011], [8.572, 4.931, 12.626], [0.419, 4.122, 10.104], [8.563, 4.352, 5.179], [2.821, 0.156, 11.552], [5.712, 1.647, 7.563], [4.396, 9.643, 7.723], [5.797, 2.002, 5.992], [0.293, 0.497, 11.646], [2.737, 7.598, 7.792], [9.898, 2.016, 5.483], [9.037, 4.1, 21.957], [10.511, 11.099, 23.342], [2.696, 2.495, 19.992], [10.513, 4.099, 23.342], [2.674, 9.349, 22.239], [7.925, 9.724, 20.015], [1.307, 5.847, 23.71], [3.787, 7.599, 21.954], [10.052, 5.502, 13.023], [6.508, 7.601, 21.76], [9.366, 2.35, 23.77], [4.115, 5.849, 23.768], [9.035, 7.602, 21.958], [5.373, 5.306, 19.152], [7.002, 4.153, 19.594], [3.518, 9.383, 18.406], [1.306, 9.35, 23.712], [5.648, 7.543, 14.913], [6.507, 11.099, 21.761], [6.645, 11.272, 19.572], [7.896, 5.831, 20.127], [1.48, 7.275, 19.536], [1.26, 4.098, 21.754], [6.555, 2.349, 23.717], [3.789, 4.099, 21.954], [9.366, 9.351, 23.771], [5.261, 4.098, 23.344], [7.818, 2.352, 20.197], [7.924, 2.35, 22.246], [4.114, 2.35, 23.767], [8.287, 7.023, 14.576], [9.006, 9.091, 16.973], [7.926, 5.85, 22.244], [3.966, 9.769, 16.412], [7.719, 4.92, 15.768], [1.389, 4.863, 16.246], [1.258, 11.098, 21.755], [1.715, 4.098, 14.443], [1.258, 7.6, 21.755], [9.367, 5.852, 23.77], [10.18, 7.452, 13.593], [7.922, 9.351, 22.247], [2.676, 5.848, 22.239], [3.7, 1.84, 17.01], [5.066, 6.404, 16.523], [5.908, 2.524, 16.858], [2.698, 5.812, 20.122], [5.258, 11.099, 23.345], [2.41, 9.029, 20.116], [7.303, 1.182, 17.703], [2.076, 8.023, 17.762], [9.143, 2.476, 16.97], [2.675, 2.35, 22.238], [10.511, 7.6, 23.342], [0.588, 5.853, 18.09], [6.556, 5.849, 23.714], [10.283, 1.882, 18.615], [5.259, 7.598, 23.344], [6.51, 4.098, 21.76], [1.854, 2.129, 18.148], [10.356, 9.22, 14.678], [2.635, 4.148, 17.847], [4.113, 9.349, 23.766], [5.424, 2.715, 18.98], [1.306, 2.35, 23.71], [1.886, 10.691, 18.197], [7.11, 6.462, 17.028], [7.734, 3.812, 17.767], [3.739, 4.191, 19.499], [3.786, 11.1, 21.955], [9.035, 11.1, 21.958], [6.554, 9.349, 23.719], [1.947, 5.061, 12.349], [7.528, 4.592, 13.773], [6.752, 7.654, 19.222], [10.894, 6.713, 15.594], [6.858, 8.073, 12.56], [7.627, 9.53, 14.678], [10.342, 10.421, 19.738], [9.616, 4.361, 16.095], [10.034, 7.986, 19.292], [4.714, 7.687, 17.991], [6.702, 1.224, 13.32], [3.119, 6.143, 15.903], [9.995, 7.329, 17.384], [5.159, 3.616, 11.194], [2.367, 8.314, 15.288], [7.918, 5.965, 11.564], [0.822, 1.928, 14.22], [5.18, 9.983, 19.313], [2.571, 0.606, 14.78]]}, "run_times": ["melt and quench of 2 cells with the learned potential PET-MAD, 64 runs (163 atoms): 2,840 to 6,545 s each on 4 vCPUs (AMD EPYC, Intel Xeon).", "r²SCAN relaxation, 112 runs (163 atoms): 130 to 1,193 s each on 16 vCPUs (AMD EPYC, Intel Xeon).", "HSE06 single point, 4 runs (163 atoms): 837 to 1,008 s each on 16 vCPUs (Intel Xeon)."]}